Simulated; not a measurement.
{"formula": "ThNBr", "space_group": "P4/nmm", "property": "point defect", "of": {"defect": "Se on Br's site"}, "method": {"name": "HSE06 supercell at one k-point, with the atoms held where r²SCAN+rVV10 left them after a search in PBEsol, and corrected for its size", "program": "VASP 6.6.1, with our DFT code for the band gap and the permittivities, and pydefect 0.10.1 for the correction", "known_error": "Only two deep acceptors' levels were checked, which were 0.06 and 0.13 eV deeper than measured; it binds localised holes less deeply than our study in r²SCAN, by up to 2 eV in the widest gaps."}, "notes": ["Charges from +1 to −1 were calculated, in a supercell of 48 atoms whose images lie 11.2 Å apart. There, at one mean-value k-point, away from Γ, VASP relaxed eleven defect structures with PBEsol, and then, with r²SCAN+rVV10, the best at each charge that the defect held. A relaxation stops, often at its first step in the second functional, once it is predicted to gain under 4 meV more in the first or 8 meV in the second, and that gain is counted. One that runs out of steps may have up to 50 meV left. The size correction (after Kumagai and Oba) uses a static permittivity of 11 to 25 by axis.", "VASP then ran HSE06 on four of the defect's structures and on the perfect cell, with the atoms held. Those are the states that were stable in r²SCAN or might become so, and the hybrid hasn't tested any other charge. The valence-band top is the perfect cell's highest level, moved by r²SCAN's step from its k-point to the true top, and the gap of 3.6 eV is HSE06's by our DFT code. These values leave out spin–orbit coupling, which hardly changes the ground state's gap.", "Each charge's spin was chosen at a k-point that splits degenerate levels, and in PBEsol unless another came close there, so a higher one may be the true one. Only the nearest neighbours are listed, so longer bonds may be left out.", "The remaining notes are on the crystal's structure and ground state.", "The gap in r²SCAN+rVV10 is typically 20 to 30% too narrow, by our tests."], "caution": "Some of these results are doubtful; see the notes after them.", "values": {"host_band_gap_eV": 3.63, "stable_charges": [0, -1], "further_charges_may_be_stable": true, "transition_levels": [{"charges": "0/-1", "above_valence_band_eV": 0.7, "below_conduction_band_eV": 2.92}]}, "structure": {"origin_choice": 2, "cell": {"a": 4.093, "c": 7.585}, "sites": [["Th", "2c", 0.25, 0.25, 0.1514], ["N", "2a", 0.75, 0.25, 0], ["Br", "2c", 0.25, 0.25, 0.6334]], "relaxed_in": "r²SCAN+rVV10", "starting_structure": "a calculated one from the Materials Project"}, "ground_state": {"method": "r²SCAN+rVV10", "program": "our DFT code", "energy_above_hull_meV_per_atom": 0, "magnetic_order": "none"}, "notes_on_the_results": {"notes": ["A carrier is widely spread in the hybrid. In so small a cell its exchange with itself and the size correction then make its level too deep, so that isn't settled.", "A charge of +1 isn't counted, since its last carriers are probably the band's own, which only so small a cell holds near the defect.", "As the Fermi level rises through the gap, the defect's charge seems to go from +1 to 0, then −1. (+1/0) isn't settled, and came out 0.08 eV above the valence-band top and 3.55 eV below the conduction-band bottom. (0/−1) lies 0.70 eV above the valence-band top and 2.92 eV below the conduction-band bottom.", "Counting from the valence-band top, the study from r²SCAN+rVV10's energies, in the same gap, has (0/−1) at 0.83 eV. That study's energy at a charge of 0 isn't plain r²SCAN's, whose self-interaction tends to spread a carrier. The trapped hole's energy is taken from its orbital, as calculated in the same structure without that carrier.", "At a charge of −1, it has 6 Th at 3.22 to 3.88 Å, 4 N at 3.43 Å and 4 Br at 3.60 Å, where Br had 6 Th at 3.32 to 3.93 Å, 4 N at 3.45 Å and 4 Br at 3.53 Å. At a charge of 0, with one unpaired electron and 58% of the atoms' spin on one Se, it has 5 Th at 3.20 to 3.69 Å, 4 N at 3.27 Å and 4 Br at 3.63 Å, where Br had 6 Th at 3.32 to 3.93 Å, 4 N at 3.45 Å and 4 Br at 3.53 Å (of which 1 Th is now 3.93 Å away), and lies 0.3 Å off the site. At a charge of +1, with two unpaired electrons and 32% of the atoms' spin on one Se, it has 5 Th at 3.18 to 3.64 Å, 4 N at 3.24 Å and 4 Br at 3.63 to 3.67 Å, where Br had 6 Th at 3.32 to 3.93 Å, 4 N at 3.45 Å and 4 Br at 3.53 Å (of which 1 Th is now 3.96 Å away), and lies 0.3 Å off the site.", "At a charge of +1 a carrier has a wide orbital, which in so small a cell gains up to 0.13 eV too much by exchange with itself, so it may be bound that much less. With self-interaction taken out, the study in r²SCAN traps a hole 0.83 eV from the valence-band top, at a charge of 0. Methods can differ by half an eV or more on such a carrier, even on one structure.", "Much of the conduction-band bottom lies on Th, whose 5f levels r²SCAN+rVV10 misplaces, so the defect's levels are less sure than usual.", "No starting structure put a second hole into the first one's distortion, so a state with two may lie lower than any here, which would deepen its level or add one.", "HSE06 often makes so wide a gap too narrow, by a few tenths of an eV or, in the widest, by over 2 eV, so levels may lie further from one edge or both than is given, and one just inside the true gap may be missed.", "The remaining notes are on the crystal's structure and ground state.", "The crystal's strongest bonds, judged by their lengths, formed layers before its relaxation, and now form a three-dimensional network."]}, "run_times": {"this_property": ["Our DFT code, r²SCAN single point, 2 runs (6 atoms): 5 s (64 k-points) and 7 s (294 k-points) on 4 vCPUs (AMD EPYC).", "Our DFT code, r²SCAN single point with band energies, 2 runs (6 atoms, 64 k-points): 6 s (bands at 10 k-points) and 8 s (bands at 67 k-points) on 4 vCPUs (AMD EPYC).", "Our DFT code, HSE06 single point with band energies (6 atoms, 64 k-points, bands at 1 k-point): 24 s on 16 vCPUs (AMD EPYC).", "Our DFT code, r²SCAN single point with band energies (6 atoms, 144 k-points, bands at 4 k-points): 8 s on 4 vCPUs (AMD EPYC).", "Our DFT code, r²SCAN DFPT Γ-point phonons, permittivity and Born charges with their ground state (6 atoms, 64 k-points, further k-points of its own for the field's response): 33 s on 4 vCPUs (AMD EPYC).", "pydefect, finite-size charge corrections, 19 runs: 2 to 3 s each on 4 vCPUs, summing to 42 s.", "Its runs, timed or not, include those on the perfect crystal, and the semilocal search for the defect's structures."]}}